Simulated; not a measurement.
{"formula": "Tl3Ag2PaSe6", "space_group": "C2/m", "property": "plasma frequency and Fermi velocity", "method": {"name": "r²SCAN+rVV10", "program": "The DFT code and BoltzTraP2 26.3.1", "known_error": "In our tests on 28 metals, its plasma frequencies missed the measured ones by 13% in the median and were mostly too high, most of all in the magnets Fe and FeSn, at 1.7 and 2.6 times the measured."}, "notes": ["BoltzTraP2 interpolated the bands from 553 irreducible k-points. The sums over the Fermi surface are at 300 K, without spin–orbit coupling. The plasma frequency is Drude's, unscreened. All electrons are taken to have one mean free path λ, which isn't calculated. Correlations that make electrons heavier are left out.", "In reality an actinide's 5f bands are much changed by spin–orbit coupling and by correlation, which are left out, so these figures are only a rough guide wherever those bands reach the Fermi level.", "The remaining notes are on the crystal's structure and ground state.", "Few compounds of Pa have been made, so a missing competing phase is likelier than usual."], "values": {"plasma_frequency_eV": 1.81, "rms_fermi_velocity_1e5_m_per_s": 2.67, "resistivity_times_mean_free_path_1e-16_ohm_m2": 44.0, "lowest_plasma_frequency_eV": 0.49, "highest_plasma_frequency_eV": 2.33, "resistivity_times_mean_free_path_along_best_axis_1e-16_ohm_m2": 27.2, "resistivity_times_mean_free_path_along_worst_axis_1e-16_ohm_m2": 402}, "structure": {"cell": {"a": 7.233, "b": 11.364, "c": 8.212, "beta": 109.51}, "sites": [["Tl", "2a", 0, 0, 0], ["Tl", "4g", 0, 0.3458, 0], ["Ag", "4h", 0, 0.1761, 0.5], ["Pa", "2d", 0, 0.5, 0.5], ["Se", "4i", 0.2189, 0, 0.6815], ["Se", "8j", 0.2161, 0.3303, 0.7212]], "relaxed_in": "r²SCAN+rVV10", "starting_structure": "a calculated one from the Alexandria database"}, "ground_state": {"method": "r²SCAN+rVV10", "program": "dft", "energy_above_hull_meV_per_atom": 32, "magnetic_order": "none"}, "notes_on_the_results": {"notes": ["The plasma frequency is 2.33 eV along b, 2.03 at 3° from [101] and 0.49 at 11° from [10−1], with a root mean square of 1.81. On their own k-mesh, these sums have 0.46 states per eV and atom at the Fermi level.", "The resistivity times λ is 27.2 × 10⁻¹⁶ Ω m² along b, 34.6 at 4° from [101] and 402 at 11° from [10−1], with a harmonic mean of 44.0."]}, "run_times": {"this_property": ["r²SCAN+rVV10 single point with band energies, 5 runs (12 atoms, 180 k-points): from 20 s (bands at 77 k-points) to 76 s (bands at 320 k-points) on 16 vCPUs (Intel Xeon), summing to 4.3 min.", "BoltzTraP2, band interpolation and Boltzmann transport, 3 runs (12 atoms, 4 bands): from 2 s (77 irreducible k-points) to 3 s (553 irreducible k-points) on 4 vCPUs (AMD EPYC), summing to 7 s.", "Together these used 69 vCPU-minutes."]}}